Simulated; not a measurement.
{"formula": "La3Mg2Au3Tl", "space_group": "Amm2", "property": "vacancy", "of": {"defect": "Mg vacancy", "charge": 0}, "method": {"name": "r²SCAN supercell, relaxed in a fixed cell", "program": "dft", "known_error": "In 25 pure metals the vacancy's energy was 0.3 eV from the measured one on average and up to 1.1 eV off; no alloy or metallic compound was checked, and of magnetic compounds only two oxides, whose O vacancies were 0.3 and 0.9 eV too high."}, "notes": ["It is in a supercell of 54 atoms that repeats every 11.5 Å.", "Its cell was run without spin, so no moment was looked for.", "In the compound the chemical potential of Mg is at most its element's, and wherever it is lower, the vacancy costs less by as much.", "The values leave out spin–orbit coupling."], "values": {"formation_energy_with_its_atom_put_in_its_element_eV": 1.49, "the_same_with_no_atom_moved_eV": 1.61, "element_as": "hcp Mg (space group P6_3/mmc)", "change_of_net_moment_muB": null}, "structure": {"cell": {"a": 4.218, "b": 13.574, "c": 8.03}, "sites": [["La", "2a", 0, 0, 0], ["La", "4d", 0, 0.2027, 0.3698], ["Mg", "4e", 0.5, 0.1198, 0.6993], ["Au", "2a", 0, 0, 0.6084], ["Au", "4e", 0.5, 0.1736, 0.0661], ["Tl", "2b", 0.5, 0, 0.3356]], "relaxed_in": "r²SCAN", "starting_structure": "a guess, made by putting other elements into another crystal's structure, and relaxing or resizing it with learned potentials"}, "ground_state": {"method": "r²SCAN", "program": "dft", "energy_above_hull_meV_per_atom": 0, "magnetic_order": "none"}, "notes_on_the_results": {"notes": ["Relaxing moves the nearest atoms: 4 Au by 0.05 to 0.17 Å outwards; 1 Mg by 0.02 Å inwards.", "A learned potential (PET-OMat) gave DFT its first guess. It also pushed the atoms around this vacancy to look for other minima, and the lowest that it reached in that way led DFT to a higher form. Also relaxed: the same site from a pushed guess, 0.04 eV higher (its largest move is Au's 2.71 Å and its shortest new contact is Au–Au at 3.00 Å)."]}, "run_times": {"this_property": ["The learned potential PET-OMat, relaxations of a supercell with a vacancy (53 atoms, 1 defect position): 20 s on 16 vCPUs (Intel Xeon).", "r²SCAN relaxation in a fixed cell, 3 runs (12 k-points, 4 steps): from 89 s (53 atoms) to 1.9 min (54 atoms) on 16 vCPUs (Intel Xeon), summing to 4.9 min.", "r²SCAN single point, 4 runs: from 34 s (9 atoms, 600 k-points) to 8.7 min (53 atoms, 100 k-points) on 16 vCPUs (Intel Xeon), summing to 15 min.", "r²SCAN single point (9 atoms, 72 k-points): 18 s on 4 vCPUs (Intel Xeon).", "Together these used 5.5 vCPU-hours.", "Its runs, timed or not, include those on the perfect crystal, but not any shared ones behind its element's energy."]}}